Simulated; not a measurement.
{"formula": "Y2MgZrN", "space_group": "P4/mmm", "property": "plasma frequency and Fermi velocity", "method": {"name": "r²SCAN", "program": "The DFT code and BoltzTraP2 26.3.1", "known_error": "In our tests on 28 metals, its plasma frequencies missed the measured ones by 13% in the median and were mostly too high, most of all in the magnets Fe and FeSn, at 1.7 and 2.6 times the measured."}, "notes": ["BoltzTraP2 interpolated the bands from 189 irreducible k-points. The sums over the Fermi surface are at 300 K, without spin–orbit coupling. The plasma frequency is Drude's, unscreened. All electrons are taken to have one mean free path λ, which isn't calculated. Correlations that make electrons heavier are left out."], "values": {"plasma_frequency_eV": 3.28, "rms_fermi_velocity_1e5_m_per_s": 3.75, "resistivity_times_mean_free_path_1e-16_ohm_m2": 18.7, "lowest_plasma_frequency_eV": 3.21, "highest_plasma_frequency_eV": 3.42, "resistivity_times_mean_free_path_along_best_axis_1e-16_ohm_m2": 18.0, "resistivity_times_mean_free_path_along_worst_axis_1e-16_ohm_m2": 19.1}, "structure": {"cell": {"a": 4.862, "c": 4.541}, "sites": [["Y", "2e", 0, 0.5, 0.5], ["Mg", "1a", 0, 0, 0], ["Zr", "1c", 0.5, 0.5, 0], ["N", "1d", 0.5, 0.5, 0.5]], "relaxed_in": "r²SCAN", "starting_structure": "a calculated one from the Alexandria database"}, "ground_state": {"method": "r²SCAN", "program": "dft", "energy_above_hull_meV_per_atom": 70, "magnetic_order": "none"}, "notes_on_the_results": {"notes": ["The plasma frequency is 3.21 eV in the ab plane and 3.42 along c, with a root mean square of 3.28. On their own k-mesh, these sums have 0.63 states per eV and atom at the Fermi level.", "The resistivity times λ is 19.1 × 10⁻¹⁶ Ω m² in the ab plane and 18.0 along c, with a harmonic mean of 18.7."]}, "run_times": {"this_property": ["r²SCAN single point with band energies, 3 runs (5 atoms, 384 k-points): from 17 s (bands at 320 k-points) to 25 s (bands at 189 k-points) on 4 vCPUs (Intel Xeon), summing to 63 s.", "BoltzTraP2, band interpolation and Boltzmann transport, 2 runs (5 atoms, 5 bands): 3 s (75 irreducible k-points) and 5 s (189 irreducible k-points) on 4 vCPUs (AMD EPYC).", "Together these used 4.7 vCPU-minutes."]}}